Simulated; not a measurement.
{"formula": "Ca2MoN3", "space_group": "C2/c", "property": "orbital make-up of the electronic states", "method": {"name": "r²SCAN, with Löwdin's projections of the states", "program": "our DFT code", "known_error": "In our tests on 61 crystals, our DFT code and VASP agreed within 0.05 eV on a centre and 1 point on a share nine times in ten, but another choice of orbitals often changes a share by 10 to 60% of itself, and typically moves a centre by 0.1 eV, or by 0.3 for an early metal's d and 0.7 for a metal's p."}, "notes": ["Our DFT code projects the states on free atoms' orbitals, made orthogonal by Löwdin's method, and our own script averages over energy, so counts and shares are approximate.", "A shell's centre is the mean energy of the middle 80% of its filled states, over all its element's atoms, and its marks are the means around their 10% and 90% points. Its count includes its share of the bonds, so a formally empty shell has one too.", "What a shell has below the lowest energy that is counted, as in the 2s bands of N, O and F, is left out, so its count can be short.", "Energies are from the Fermi level, and states are counted down to −12 eV. A shell may have gaps between its marks, so its centre is a mean and needn't be a level. Weight in a distant band can pull a mark far out, and the centre too.", "Densities of states are of both spins, and are converged to about 5%, except beside narrow peaks and in dips. Those at the Fermi level are averaged over about 0.1 eV, so beside a steep edge they take in its tail.", "The rest of the states lies in shells that aren't named, such as most elements' outer s, or in no orbital, as between the atoms. Most metals' empty p shells aren't projected on, so their neighbours' counts and shares take in part of that weight.", "The empty d shell of Ca is projected on for the shares, and not for the counts.", "The d shell of Ca is wide enough to take in part of the neighbours' states, so its weight at the Fermi level can be too high."], "values": {"filled_shells": {"Mo 4d": {"electrons_per_atom": 4.1, "centre_eV": -4.97, "lower_mark_eV": -6.3, "upper_mark_eV": -1.6}, "N 2p": {"electrons_per_atom": 4.3, "centre_eV": -3.96, "lower_mark_eV": -6.0, "upper_mark_eV": -2.3}}, "states_at_the_fermi_level_per_eV_per_atom": 0.24, "mean_states_per_eV_per_atom_in_ranges_from_the_fermi_level": {"−1.5 to 0 eV": 0.11, "−0.3 to 0 eV": 0.33, "0 to 0.3 eV": 0.26, "0 to 1.5 eV": 0.33}, "shares_at_the_fermi_level_percent": {"Mo 4d": 41, "N 2p": 32, "Ca 3d": 17, "the rest": 11}, "states_at_the_fermi_level_per_eV_per_atom_of_its_element": {"Ca 3d": 0.12, "Mo 4d": 0.58, "N 2p": 0.15}}, "structure": {"cell": {"a": 5.478, "b": 10.682, "c": 11.964, "beta": 96.09}, "sites": [["Ca", "8f", 0.226, 0.2042, 0.3578], ["Ca", "8f", 0.2341, 0.1139, 0.9243], ["Mo", "8f", 0.2183, 0.497, 0.8336], ["N", "4e", 0, 0.0051, 0.25], ["N", "4e", 0, 0.3741, 0.25], ["N", "8f", 0.1752, 0.3307, 0.8757], ["N", "8f", 0.2386, 0.0894, 0.5364]], "relaxed_in": "r²SCAN", "starting_structure": "a calculated one from the Materials Project"}, "ground_state": {"method": "r²SCAN", "program": "our DFT code", "energy_above_hull_meV_per_atom": 103, "magnetic_order": "none"}, "notes_on_the_results": {"notes": ["Within 1.5 eV of the Fermi level the density of states, per eV and atom and averaged over about 0.1 eV, is highest (0.58) at +1.25 eV. Unaveraged, it is under 0.002, as in a gap or a very light band, from about −1.94 to −0.59 eV.", "The remaining notes are on the crystal's structure and ground state.", "Another structure of this formula, one built by analogy with a form of Ca₂CrN₃, in space group P-1, lies 35 meV per atom below the crystal."]}, "run_times": {"this_property": ["Our DFT code, r²SCAN single point with density of states, 2 runs (24 atoms, 192 k-points, 1,176-point k-mesh for the density of states): 77 to 84 s each on 16 vCPUs (AMD EPYC).", "Of these, the runs added for the analysis of the shells (methods run: r²SCAN) used 22 vCPU-minutes.", "Of these, the runs added for the analysis of the Fermi level (methods run: r²SCAN) used 21 vCPU-minutes.", "A calculation may also rest on runs that weren't added for it."]}}